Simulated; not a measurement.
{"formula": "RbBiCr4O14", "space_group": "P2_1/c", "property": "point defect", "of": {"defect": "Rb vacancy"}, "method": {"name": "HSE06 supercell at one k-point, with the atoms held where r²SCAN left them after a search in PBEsol, and corrected for its size", "program": "VASP 6.6.1, with our DFT code for the band gap and the permittivities, and pydefect 0.10.1 for the correction"}, "notes": ["Charges from +1 to −1 were calculated, in a supercell of 160 atoms whose images lie 12.0 Å apart. There, at one mean-value k-point, away from Γ, VASP relaxed eight defect structures with PBEsol, and then, with r²SCAN, the best at each charge that the defect held. A relaxation stops, often at its first step in the second functional, once it is predicted to gain under 4 meV more in the first or 8 meV in the second, and that gain is counted. One that runs out of steps may have up to 50 meV left. The size correction (after Kumagai and Oba) uses a static permittivity of 8 to 22 by axis.", "Only the nearest neighbours are listed, so longer bonds may be left out.", "In such a compound of Bi and Cr, HSE06's gap may be too wide as well as too narrow, and the levels' depths err with it."], "caution": "Some of these results are doubtful; see the notes after them.", "values": {"host_band_gap_eV": 3.42, "stable_charges": [1, -1], "further_charges_may_be_stable": true, "transition_levels": [{"charges": "+1/-1", "above_valence_band_eV": 0.94, "below_conduction_band_eV": 2.49}]}, "structure": {"cell": {"a": 8.88, "b": 17.04, "c": 8.3, "beta": 91.71}, "sites": [["Rb", "4e", -0.0029, 0.1234, 0.2639], ["Bi", "4e", 0.4913, 0.1245, 0.2911], ["Cr", "4e", 0.2341, 0.0518, 0.6315], ["Cr", "4e", 0.2695, 0.7033, 0.8377], ["Cr", "4e", 0.2846, 0.1845, 0.9159], ["Cr", "4e", 0.2984, 0.5589, 0.5871], ["O", "4e", 0.0566, 0.0476, 0.6387], ["O", "4e", 0.1267, 0.7066, 0.9466], ["O", "4e", 0.126, 0.2217, 0.8736], ["O", "4e", 0.1637, 0.5176, 0.4907], ["O", "4e", 0.2243, 0.6444, 0.6706], ["O", "4e", 0.2794, 0.1, 0.4705], ["O", "4e", 0.3035, 0.5369, 0.1335], ["O", "4e", 0.2933, 0.1607, 0.1086], ["O", "4e", 0.308, 0.7071, 0.2755], ["O", "4e", 0.3096, 0.1007, 0.7994], ["O", "4e", 0.3663, 0.5016, 0.7269], ["O", "4e", 0.4099, 0.6643, 0.9348], ["O", "4e", 0.4172, 0.2449, 0.8711], ["O", "4e", 0.4299, 0.5839, 0.4642]], "relaxed_in": "r²SCAN", "starting_structure": "a measured one from the Crystallography Open Database"}, "ground_state": {"method": "r²SCAN", "program": "our DFT code", "energy_above_hull_meV_per_atom": 1, "magnetic_order": "none"}, "notes_on_the_results": {"notes": ["VASP then ran HSE06 on four of the defect's structures and on the perfect cell, with the atoms held. Those are the states that were stable in r²SCAN or might become so, and the hybrid hasn't tested any other charge. The valence-band top is the perfect cell's highest level, moved by r²SCAN's step from its k-point to the true top, and the gap of 3.4 eV is HSE06's by our DFT code. These values leave out spin–orbit coupling, which narrows the ground state's gap by 0.06 eV.", "As the Fermi level rises through the gap, the defect's charge goes from +1 to −1. (+1/−1) lies 0.94 eV above the valence-band top and 2.49 eV below the conduction-band bottom. It takes more than one electron at once (negative U), and there the charge 0 lies 0.50 eV higher.", "Counting from the valence-band top, the study from r²SCAN's energies, in the same gap, has (+1/−1) at 0.86 eV.", "At a charge of −1, its 11 nearest O (at first 3.01 to 3.65 Å away) move about 0.1 Å outwards. At a charge of +1, one O atom nearby moves 2.1 Å, and then has 1 O at 1.41 Å.", "At a charge of +1, HSE06 leaves a force of 1.1 eV/Å, net of any in the perfect cell, on an atom, so that state might gain up to some tenths of an eV by relaxing.", "The study in r²SCAN has these doubts, which the hybrid hasn't tested. With the Fermi level at the valence-band top, Bi on Rb's site and a distant vacancy of Bi together cost 2.9 eV less, so there this vacancy may turn into such a pair.", "The remaining notes are on the crystal's structure and ground state.", "Without spin–orbit coupling, a wide gap in r²SCAN of an oxide of Bi is typically within about 10% of the measured edge of absorption."], "on_the_method": {"known_error": "This sort of defect wasn't checked systematically, but donors' levels deeper than 0.1 eV were 0.3 eV from measured ones on average, and anion vacancies' 0.5 eV."}}, "run_times": {"this_property": ["Our DFT code, r²SCAN single point (80 atoms, 8 k-points): 13 s on 16 vCPUs (AMD EPYC).", "Our DFT code, HSE06 single point with band energies (80 atoms, 4 k-points, bands at 3 k-points): 6.7 min on 32 vCPUs (AMD EPYC).", "Our DFT code, r²SCAN single point with band energies (80 atoms, 16 k-points, bands at 4 k-points): 65 s on 16 vCPUs (Intel Xeon).", "Our DFT code, r²SCAN DFPT Γ-point phonons, permittivity and Born charges with their ground state (80 atoms, 18 k-points, further k-points of its own for the field's response): 21 min on 16 vCPUs (AMD EPYC).", "pydefect, finite-size charge corrections, 18 runs: 2 to 6 s each on 4 vCPUs, summing to 59 s.", "Its runs, timed or not, include those on the perfect crystal, and the semilocal search for the defect's structures."]}}